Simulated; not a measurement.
{"material": "amorphous Nb₀.₆Al₀.₄O₂.₁ on GaN", "family": "amorphous insulators on GaN and silicon carbide", "design": {"channel": "GaN", "host": "Nb", "guest": "Al", "share": 0.4, "nitrogen": 0}, "what": "one periodic stack of amorphous Nb₀.₆Al₀.₄O₂.₁ and GaN(0001), with two interfaces", "formula": "Al14Ga120Nb22H18N120O85", "method": "Quenched from the melt with the learned potential PET-MAD, and partly relaxed in r²SCAN with the channel's inner planes held. The barriers use this stack's line-up, HSE06 edges for the channel, and dielectric-dependent PBE0 edges for the vibrating glass. The channel is two mirrored halves, whose backs are capped with hydrogen and face each other across a gap.", "check_against_measurements": {"summary": "Barriers for holes were compared with 18 photoemission values from three groups, mostly of simple oxides on GaN. A change of insulator within one group's values was 0.63 eV off, against 1.03 eV for predicting no change, but among the metal oxides alone it was hardly better than predicting no change. Barriers for electrons failed the same check (1.6 eV off, no better than no change), and oxynitrides, the interface's own dipole and the other properties are unchecked.", "properties": {"barrier for holes": {"bar": "missed, with an error in a change of 0.63 eV, where 0.5 was allowed and predicting no change gives 1.03", "least_change_taken_as_resolved": "0.65 eV"}}, "failed": {"barrier for electrons": "an error in a change of 1.63 eV, against a bar of 0.50 and 1.60 for predicting no change"}}, "known_limit": "Against 12 measured cases on GaN and SiC, ten of this method's conduction edges were within about 0.8 eV, as often high as low. MgO's was about 3 eV too low, and that of an oxide of Al and Ti 1.5 eV too high. So a change in the barrier for electrons between insulators was no better than predicting none.", "caveats": ["By our own rule, a cell is partly crystallised if its cations' strongest Bragg peak is over half a perfect crystal's. Glassy ones have 0.15 to 0.4 of it, and some lie between.", "The hybrid's gaps of these glasses can miss those of real films by about 2 eV either way. Silica's is 9.9 eV against a measured 8.9 (Afanas'ev and Stesmans, 2000), and MgO's barriers on GaN are 2.3 eV for holes and 0.1 for electrons, against a measured 1.2 and 2.8 (Supardan and colleagues, 2019)."], "quench_ps": 13.8, "partly_crystallised": false, "strongest_bragg_peak_of_the_cations": 0.257, "barriers_ev": {"electrons": 1.26, "holes": 1.215}, "r2scan_gap_at_one_k_point_ev": 2.032, "largest_force_left_ev_angstrom": 0.063, "structure_from_learned_potential": {"lattice_angstrom": [[9.567, 5.524, 0.0], [-9.567, 5.524, 0.0], [0.0, 0.0, 48.198]], "sites_fractional": [["Ga", 0.9981, 0.5063, 0.5807], ["Ga", 0.1664, 0.8379, 0.5852], ["Ga", 0.9961, 0.9994, 0.5829], ["Ga", 0.1663, 0.3353, 0.5815], ["Ga", 0.3325, 0.6712, 0.582], ["Ga", 0.3308, 0.1633, 0.5807], ["Ga", 0.5001, 0.498, 0.5829], ["Ga", 0.6593, 0.8305, 0.5841], ["Ga", 0.5044, 0.0012, 0.5802], ["Ga", 0.6687, 0.3364, 0.5809], ["Ga", 0.8341, 0.6708, 0.5838], ["Ga", 0.8321, 0.1709, 0.5823], ["N", 0.1658, 0.6719, 0.5694], ["N", 0.3335, 0.9978, 0.5689], ["N", 0.164, 0.1663, 0.5692], ["N", 0.3354, 0.503, 0.5699], ["N", 0.4992, 0.8311, 0.5673], ["N", 0.4982, 0.3324, 0.5686], ["N", 0.6652, 0.6666, 0.5696], ["N", 0.8278, 0.0005, 0.5706], ["N", 0.6693, 0.1719, 0.5677], ["N", 0.8304, 0.505, 0.568], ["N", 0.0002, 0.8346, 0.5694], ["N", 0.0008, 0.3377, 0.5687], ["Ga", 0.167, 0.6684, 0.5287], ["Ga", 0.3327, 0.9986, 0.5284], ["Ga", 0.1659, 0.1662, 0.5284], ["Ga", 0.3344, 0.501, 0.5288], ["Ga", 0.5005, 0.8326, 0.5279], ["Ga", 0.5001, 0.3336, 0.5282], ["Ga", 0.6669, 0.6668, 0.5291], ["Ga", 0.8319, 0.9995, 0.5292], ["Ga", 0.6673, 0.1675, 0.5278], ["Ga", 0.8327, 0.5012, 0.528], ["Ga", 0.0002, 0.8329, 0.529], ["Ga", 0.0, 0.3339, 0.5282], ["N", 0.0, 0.5, 0.515], ["N", 0.1667, 0.8333, 0.515], ["N", 0.0, 0.0, 0.515], ["N", 0.1667, 0.3333, 0.515], ["N", 0.3333, 0.6667, 0.515], ["N", 0.3333, 0.1667, 0.515], ["N", 0.5, 0.5, 0.515], ["N", 0.6667, 0.8333, 0.515], ["N", 0.5, 0.0, 0.515], ["N", 0.6667, 0.3333, 0.515], ["N", 0.8333, 0.6667, 0.515], ["N", 0.8333, 0.1667, 0.515], ["Ga", 0.0, 0.5, 0.4744], ["Ga", 0.1667, 0.8333, 0.4744], ["Ga", 0.0, 0.0, 0.4744], ["Ga", 0.1667, 0.3333, 0.4744], ["Ga", 0.3333, 0.6667, 0.4744], ["Ga", 0.3333, 0.1667, 0.4744], ["Ga", 0.5, 0.5, 0.4744], ["Ga", 0.6667, 0.8333, 0.4744], ["Ga", 0.5, 0.0, 0.4744], ["Ga", 0.6667, 0.3333, 0.4744], ["Ga", 0.8333, 0.6667, 0.4744], ["Ga", 0.8333, 0.1667, 0.4744], ["N", 0.1667, 0.6667, 0.4611], ["N", 0.3333, 1.0, 0.4611], ["N", 0.1667, 0.1667, 0.4611], ["N", 0.3333, 0.5, 0.4611], ["N", 0.5, 0.8333, 0.4611], ["N", 0.5, 0.3333, 0.4611], ["N", 0.6667, 0.6667, 0.4611], ["N", 0.8333, 1.0, 0.4611], ["N", 0.6667, 0.1667, 0.4611], ["N", 0.8333, 0.5, 0.4611], ["N", 0.0, 0.8333, 0.4611], ["N", 1.0, 0.3333, 0.4611], ["Ga", 0.1667, 0.6667, 0.4205], ["Ga", 0.3333, 1.0, 0.4205], ["Ga", 0.1667, 0.1667, 0.4205], ["Ga", 0.3333, 0.5, 0.4205], ["Ga", 0.5, 0.8333, 0.4205], ["Ga", 0.5, 0.3333, 0.4205], ["Ga", 0.6667, 0.6667, 0.4205], ["Ga", 0.8333, 1.0, 0.4205], ["Ga", 0.6667, 0.1667, 0.4205], ["Ga", 0.8333, 0.5, 0.4205], ["Ga", 0.0, 0.8333, 0.4205], ["Ga", 1.0, 0.3333, 0.4205], ["N", 0.0, 0.5, 0.4072], ["N", 0.1667, 0.8333, 0.4072], ["N", 0.0, 0.0, 0.4072], ["N", 0.1667, 0.3333, 0.4072], ["N", 0.3333, 0.6667, 0.4072], ["N", 0.3333, 0.1667, 0.4072], ["N", 0.5, 0.5, 0.4072], ["N", 0.6667, 0.8333, 0.4072], ["N", 0.5, 0.0, 0.4072], ["N", 0.6667, 0.3333, 0.4072], ["N", 0.8333, 0.6667, 0.4072], ["N", 0.8333, 0.1667, 0.4072], ["Ga", 0.0, 0.5, 0.3666], ["Ga", 0.1667, 0.8333, 0.3666], ["Ga", 0.0, 0.0, 0.3666], ["Ga", 0.1667, 0.3333, 0.3666], ["Ga", 0.3333, 0.6667, 0.3666], ["Ga", 0.3333, 0.1667, 0.3666], ["Ga", 0.5, 0.5, 0.3666], ["Ga", 0.6667, 0.8333, 0.3666], ["Ga", 0.5, 0.0, 0.3666], ["Ga", 0.6667, 0.3333, 0.3666], ["Ga", 0.8333, 0.6667, 0.3666], ["Ga", 0.8333, 0.1667, 0.3666], ["N", 0.1667, 0.6667, 0.3533], ["N", 0.3333, 1.0, 0.3533], ["N", 0.1667, 0.1667, 0.3533], ["N", 0.3333, 0.5, 0.3533], ["N", 0.5, 0.8333, 0.3533], ["N", 0.5, 0.3333, 0.3533], ["N", 0.6667, 0.6667, 0.3533], ["N", 0.8333, 1.0, 0.3533], ["N", 0.6667, 0.1667, 0.3533], ["N", 0.8333, 0.5, 0.3533], ["N", 0.0, 0.8333, 0.3533], ["N", 1.0, 0.3333, 0.3533], ["H", 0.3333, 1.0, 0.3321], ["H", 0.1667, 0.1667, 0.3321], ["H", 0.3333, 0.5, 0.3321], ["H", 0.5, 0.8333, 0.3321], ["H", 0.6667, 0.6667, 0.3321], ["H", 0.6667, 0.1667, 0.3321], ["H", 0.8333, 0.5, 0.3321], ["H", 0.0, 0.8333, 0.3321], ["H", 1.0, 0.3333, 0.3321], ["Ga", 0.0004, 0.5069, 0.9998], ["Ga", 0.1701, 0.8366, 0.0008], ["Ga", 0.0054, 0.003, 0.9991], ["Ga", 0.1696, 0.3383, 0.0024], ["Ga", 0.3336, 0.6707, 0.0004], ["Ga", 0.3331, 0.1665, 0.0022], ["Ga", 0.5016, 0.5071, 0.0021], ["Ga", 0.6688, 0.8349, 0.9997], ["Ga", 0.5077, 0.01, 0.9978], ["Ga", 0.6708, 0.3426, 0.0025], ["Ga", 0.8325, 0.6707, 0.0007], ["Ga", 0.838, 0.1678, 0.9988], ["N", 0.1665, 0.6693, 0.014], ["N", 0.3402, 0.001, 0.0137], ["N", 0.1677, 0.1701, 0.0142], ["N", 0.3329, 0.5047, 0.0142], ["N", 0.5031, 0.8396, 0.0118], ["N", 0.4986, 0.3369, 0.0136], ["N", 0.6694, 0.6726, 0.0149], ["N", 0.8374, 0.0025, 0.0127], ["N", 0.6739, 0.1734, 0.0126], ["N", 0.8384, 0.5086, 0.0148], ["N", 0.0025, 0.8372, 0.0129], ["N", 0.9991, 0.3373, 0.0123], ["Ga", 0.1663, 0.6668, 0.054], ["Ga", 0.3348, 0.9993, 0.054], ["Ga", 0.1663, 0.1664, 0.0543], ["Ga", 0.3333, 0.501, 0.0544], ["Ga", 0.5006, 0.8345, 0.0531], ["Ga", 0.4996, 0.3339, 0.0543], ["Ga", 0.6677, 0.6681, 0.0546], ["Ga", 0.8341, 0.0002, 0.0534], ["Ga", 0.6676, 0.1668, 0.0535], ["Ga", 0.8349, 0.5019, 0.0545], ["Ga", 0.0002, 0.8339, 0.0536], ["Ga", 0.9989, 0.3338, 0.0536], ["N", 0.0, 0.5, 0.0672], ["N", 0.1667, 0.8333, 0.0672], ["N", 0.0, 0.0, 0.0672], ["N", 0.1667, 0.3333, 0.0672], ["N", 0.3333, 0.6667, 0.0672], ["N", 0.3333, 0.1667, 0.0672], ["N", 0.5, 0.5, 0.0672], ["N", 0.6667, 0.8333, 0.0672], ["N", 0.5, 0.0, 0.0672], ["N", 0.6667, 0.3333, 0.0672], ["N", 0.8333, 0.6667, 0.0672], ["N", 0.8333, 0.1667, 0.0672], ["Ga", 0.0, 0.5, 0.1078], ["Ga", 0.1667, 0.8333, 0.1078], ["Ga", 0.0, 0.0, 0.1078], ["Ga", 0.1667, 0.3333, 0.1078], ["Ga", 0.3333, 0.6667, 0.1078], ["Ga", 0.3333, 0.1667, 0.1078], ["Ga", 0.5, 0.5, 0.1078], ["Ga", 0.6667, 0.8333, 0.1078], ["Ga", 0.5, 0.0, 0.1078], ["Ga", 0.6667, 0.3333, 0.1078], ["Ga", 0.8333, 0.6667, 0.1078], ["Ga", 0.8333, 0.1667, 0.1078], ["N", 0.1667, 0.6667, 0.1211], ["N", 0.3333, 1.0, 0.1211], ["N", 0.1667, 0.1667, 0.1211], ["N", 0.3333, 0.5, 0.1211], ["N", 0.5, 0.8333, 0.1211], ["N", 0.5, 0.3333, 0.1211], ["N", 0.6667, 0.6667, 0.1211], ["N", 0.8333, 1.0, 0.1211], ["N", 0.6667, 0.1667, 0.1211], ["N", 0.8333, 0.5, 0.1211], ["N", 0.0, 0.8333, 0.1211], ["N", 1.0, 0.3333, 0.1211], ["Ga", 0.1667, 0.6667, 0.1617], ["Ga", 0.3333, 1.0, 0.1617], ["Ga", 0.1667, 0.1667, 0.1617], ["Ga", 0.3333, 0.5, 0.1617], ["Ga", 0.5, 0.8333, 0.1617], ["Ga", 0.5, 0.3333, 0.1617], ["Ga", 0.6667, 0.6667, 0.1617], ["Ga", 0.8333, 1.0, 0.1617], ["Ga", 0.6667, 0.1667, 0.1617], ["Ga", 0.8333, 0.5, 0.1617], ["Ga", 0.0, 0.8333, 0.1617], ["Ga", 1.0, 0.3333, 0.1617], ["N", 0.0, 0.5, 0.1749], ["N", 0.1667, 0.8333, 0.1749], ["N", 0.0, 0.0, 0.1749], ["N", 0.1667, 0.3333, 0.1749], ["N", 0.3333, 0.6667, 0.1749], ["N", 0.3333, 0.1667, 0.1749], ["N", 0.5, 0.5, 0.1749], ["N", 0.6667, 0.8333, 0.1749], ["N", 0.5, 0.0, 0.1749], ["N", 0.6667, 0.3333, 0.1749], ["N", 0.8333, 0.6667, 0.1749], ["N", 0.8333, 0.1667, 0.1749], ["Ga", 0.0, 0.5, 0.2155], ["Ga", 0.1667, 0.8333, 0.2155], ["Ga", 0.0, 0.0, 0.2155], ["Ga", 0.1667, 0.3333, 0.2155], ["Ga", 0.3333, 0.6667, 0.2155], ["Ga", 0.3333, 0.1667, 0.2155], ["Ga", 0.5, 0.5, 0.2155], ["Ga", 0.6667, 0.8333, 0.2155], ["Ga", 0.5, 0.0, 0.2155], ["Ga", 0.6667, 0.3333, 0.2155], ["Ga", 0.8333, 0.6667, 0.2155], ["Ga", 0.8333, 0.1667, 0.2155], ["N", 0.1667, 0.6667, 0.2288], ["N", 0.3333, 1.0, 0.2288], ["N", 0.1667, 0.1667, 0.2288], ["N", 0.3333, 0.5, 0.2288], ["N", 0.5, 0.8333, 0.2288], ["N", 0.5, 0.3333, 0.2288], ["N", 0.6667, 0.6667, 0.2288], ["N", 0.8333, 1.0, 0.2288], ["N", 0.6667, 0.1667, 0.2288], ["N", 0.8333, 0.5, 0.2288], ["N", 0.0, 0.8333, 0.2288], ["N", 1.0, 0.3333, 0.2288], ["H", 0.3333, 1.0, 0.25], ["H", 0.1667, 0.1667, 0.25], ["H", 0.3333, 0.5, 0.25], ["H", 0.5, 0.8333, 0.25], ["H", 0.6667, 0.6667, 0.25], ["H", 0.6667, 0.1667, 0.25], ["H", 0.8333, 0.5, 0.25], ["H", 0.0, 0.8333, 0.25], ["H", 1.0, 0.3333, 0.25], ["O", 0.8899, 0.5756, 0.8624], ["O", 0.1977, 0.1655, 0.9203], ["O", 0.9249, 0.7198, 0.6762], ["Nb", 0.8931, 0.4198, 0.8494], ["Al", 0.0876, 0.0547, 0.7396], ["Nb", 0.6446, 0.6557, 0.94], ["O", 0.6116, 0.6406, 0.7791], ["O", 0.9627, 0.4591, 0.7579], ["Nb", 0.5678, 0.713, 0.7459], ["O", 0.8548, 0.2244, 0.62], ["O", 0.474, 0.8282, 0.8101], ["O", 0.4498, 0.0107, 0.869], ["Al", 0.3068, 0.0327, 0.6455], ["Al", 0.2923, 0.8624, 0.8777], ["O", 0.4517, 0.547, 0.7192], ["O", 0.856, 0.8179, 0.8731], ["O", 0.643, 0.9049, 0.7673], ["Nb", 0.5791, 0.1202, 0.6787], ["O", 0.19, 0.7485, 0.7477], ["O", 0.1534, 0.3325, 0.9635], ["O", 0.6751, 0.9236, 0.8622], ["O", 0.4181, 0.1397, 0.9179], ["O", 0.8507, 0.8987, 0.6696], ["O", 0.6639, 0.0095, 0.6648], ["Nb", 0.8139, 0.4946, 0.9372], ["O", 0.1587, 0.9986, 0.6659], ["O", 0.6908, 0.3946, 0.9665], ["Al", 0.6823, 0.9948, 0.944], ["Al", 0.811, 0.3474, 0.7765], ["Al", 0.6602, 0.6526, 0.6359], ["O", 0.5291, 0.4799, 0.6221], ["O", 0.9858, 0.9884, 0.6205], ["O", 0.5834, 0.6233, 0.8614], ["O", 0.7531, 0.5978, 0.9144], ["O", 0.037, 0.0259, 0.9607], ["O", 0.7586, 0.2569, 0.8671], ["Nb", 0.214, 0.9949, 0.9368], ["Nb", 0.2531, 0.8985, 0.7729], ["Al", 0.4651, 0.5783, 0.6834], ["O", 0.0598, 0.4325, 0.8602], ["O", 0.1801, 0.3513, 0.6194], ["O", 0.508, 0.5757, 0.967], ["Nb", 0.4369, 0.4655, 0.849], ["O", 0.7446, 0.301, 0.6719], ["Al", 0.6873, 0.788, 0.8768], ["O", 0.167, 0.9996, 0.7656], ["O", 0.6313, 0.763, 0.9115], ["O", 0.8633, 0.3919, 0.8122], ["O", 0.9925, 0.5303, 0.961], ["O", 0.9618, 0.5257, 0.6175], ["O", 0.1666, 0.8789, 0.6229], ["O", 0.3117, 0.1187, 0.9657], ["O", 0.2001, 0.5559, 0.9123], ["Nb", 0.0007, 0.8727, 0.6472], ["O", 0.5623, 0.094, 0.7141], ["O", 0.5642, 0.0493, 0.9598], ["O", 0.3595, 0.1689, 0.6186], ["Nb", 0.172, 0.668, 0.9362], ["O", 0.6803, 0.3925, 0.773], ["O", 0.2901, 0.3892, 0.881], ["O", 0.3954, 0.6835, 0.7548], ["O", 0.5528, 0.9931, 0.6155], ["O", 0.7226, 0.3237, 0.9196], ["Nb", 0.6312, 0.0624, 0.8593], ["O", 0.4937, 0.4503, 0.9236], ["Nb", 0.7905, 0.0546, 0.7427], ["Nb", 0.3861, 0.2957, 0.9043], ["Nb", 0.8226, 0.7638, 0.7019], ["Al", 0.5118, 0.3138, 0.6337], ["O", 0.64, 0.0865, 0.8218], ["O", 0.1647, 0.838, 0.962], ["O", 0.0049, 0.169, 0.6646], ["O", 0.0416, 0.8847, 0.9171], ["O", 0.3385, 0.537, 0.8319], ["O", 0.2141, 0.8048, 0.8072], ["Nb", 0.043, 0.1871, 0.9414], ["Nb", 0.3061, 0.6966, 0.8214], ["O", 0.3087, 0.4192, 0.6759], ["O", 0.8029, 0.6695, 0.9625], ["O", 0.3364, 0.7082, 0.6195], ["O", 0.029, 0.2657, 0.9084], ["O", 0.6726, 0.3376, 0.6201], ["Al", 0.8328, 0.0465, 0.6754], ["O", 0.973, 0.8994, 0.7213], ["O", 0.2712, 0.852, 0.9154], ["O", 0.4947, 0.4025, 0.8176], ["O", 0.6785, 0.849, 0.9608], ["O", 0.184, 0.4373, 0.736], ["O", 0.4643, 0.3174, 0.8699], ["O", 0.2935, 0.677, 0.9635], ["O", 0.4518, 0.7206, 0.6718], ["Nb", 0.157, 0.5605, 0.7564], ["O", 0.8425, 0.1287, 0.7078], ["O", 0.4431, 0.0106, 0.7753], ["O", 0.6169, 0.7778, 0.6219], ["O", 0.2918, 0.7267, 0.8591], ["O", 0.2017, 0.2028, 0.7226], ["Al", 0.5857, 0.9976, 0.7891], ["O", 0.1839, 0.5541, 0.7942], ["Nb", 0.4775, 0.8396, 0.6419], ["Nb", 0.5537, 0.4497, 0.7804], ["Al", 0.5822, 0.1492, 0.9266], ["O", 0.6484, 0.0474, 0.9117], ["O", 0.6333, 0.6226, 0.6717], ["Al", 0.3023, 0.3768, 0.7293], ["O", 0.4003, 0.9505, 0.6602], ["O", 0.8267, 0.6979, 0.622], ["O", 0.1319, 0.8479, 0.8682], ["O", 0.6959, 0.863, 0.7202], ["O", 0.9929, 0.6219, 0.9151], ["O", 0.8539, 0.1351, 0.9584], ["O", 0.7439, 0.1658, 0.7687], ["Al", 0.1467, 0.415, 0.8889], ["Nb", 0.9658, 0.7518, 0.8868], ["O", 0.3978, 0.368, 0.7597], ["Nb", 0.861, 0.3688, 0.6396], ["Nb", 0.1392, 0.3447, 0.6564], ["O", 0.4666, 0.2044, 0.6636], ["O", 0.7125, 0.645, 0.7297], ["O", 0.033, 0.4311, 0.6619], ["O", 0.9514, 0.0754, 0.7565]]}, "structure_after_r2scan": {"lattice_angstrom": [[9.567, 5.524, 0.0], [-9.567, 5.524, 0.0], [0.0, 0.0, 48.198]], "sites_fractional": [["Ga", 0.9978, 0.505, 0.5806], ["Ga", 0.1666, 0.8374, 0.5846], ["Ga", 0.9957, 0.9981, 0.5826], ["Ga", 0.1663, 0.3337, 0.5818], ["Ga", 0.3323, 0.6708, 0.5817], ["Ga", 0.3312, 0.1623, 0.5804], ["Ga", 0.5002, 0.497, 0.5825], ["Ga", 0.659, 0.8296, 0.5841], ["Ga", 0.5053, 0.9996, 0.5803], ["Ga", 0.6688, 0.3355, 0.5809], ["Ga", 0.8339, 0.6699, 0.5831], ["Ga", 0.8321, 0.1697, 0.5822], ["N", 0.1654, 0.6709, 0.5693], ["N", 0.3347, 0.9971, 0.5688], ["N", 0.1642, 0.1653, 0.5691], ["N", 0.3347, 0.5018, 0.57], ["N", 0.4994, 0.83, 0.5672], ["N", 0.4988, 0.3319, 0.5684], ["N", 0.6648, 0.6659, 0.5694], ["N", 0.8277, 0.9994, 0.5704], ["N", 0.6694, 0.171, 0.5678], ["N", 0.8304, 0.5038, 0.5679], ["N", 0.0004, 0.8341, 0.569], ["N", 0.0014, 0.3369, 0.5689], ["Ga", 0.1668, 0.6682, 0.5286], ["Ga", 0.3331, 0.9985, 0.5284], ["Ga", 0.1659, 0.1661, 0.5284], ["Ga", 0.3342, 0.5008, 0.5288], ["Ga", 0.5005, 0.8326, 0.5278], ["Ga", 0.5002, 0.3336, 0.5281], ["Ga", 0.6667, 0.6669, 0.5289], ["Ga", 0.8318, 0.9993, 0.5292], ["Ga", 0.6673, 0.1674, 0.5279], ["Ga", 0.8326, 0.5011, 0.528], ["Ga", 0.0003, 0.833, 0.5288], ["Ga", 0.0001, 0.3338, 0.5284], ["N", 0.0, 0.5, 0.515], ["N", 0.1667, 0.8333, 0.515], ["N", 0.0, 0.0, 0.515], ["N", 0.1667, 0.3333, 0.515], ["N", 0.3333, 0.6667, 0.515], ["N", 0.3333, 0.1667, 0.515], ["N", 0.5, 0.5, 0.515], ["N", 0.6667, 0.8333, 0.515], ["N", 0.5, 0.0, 0.515], ["N", 0.6667, 0.3333, 0.515], ["N", 0.8333, 0.6667, 0.515], ["N", 0.8333, 0.1667, 0.515], ["Ga", 0.0, 0.5, 0.4744], ["Ga", 0.1667, 0.8333, 0.4744], ["Ga", 0.0, 0.0, 0.4744], ["Ga", 0.1667, 0.3333, 0.4744], ["Ga", 0.3333, 0.6667, 0.4744], ["Ga", 0.3333, 0.1667, 0.4744], ["Ga", 0.5, 0.5, 0.4744], ["Ga", 0.6667, 0.8333, 0.4744], ["Ga", 0.5, 0.0, 0.4744], ["Ga", 0.6667, 0.3333, 0.4744], ["Ga", 0.8333, 0.6667, 0.4744], ["Ga", 0.8333, 0.1667, 0.4744], ["N", 0.1667, 0.6667, 0.4611], ["N", 0.3333, 1.0, 0.4611], ["N", 0.1667, 0.1667, 0.4611], ["N", 0.3333, 0.5, 0.4611], ["N", 0.5, 0.8333, 0.4611], ["N", 0.5, 0.3333, 0.4611], ["N", 0.6667, 0.6667, 0.4611], ["N", 0.8333, 1.0, 0.4611], ["N", 0.6667, 0.1667, 0.4611], ["N", 0.8333, 0.5, 0.4611], ["N", 0.0, 0.8333, 0.4611], ["N", 1.0, 0.3333, 0.4611], ["Ga", 0.1667, 0.6667, 0.4205], ["Ga", 0.3333, 1.0, 0.4205], ["Ga", 0.1667, 0.1667, 0.4205], ["Ga", 0.3333, 0.5, 0.4205], ["Ga", 0.5, 0.8333, 0.4205], ["Ga", 0.5, 0.3333, 0.4205], ["Ga", 0.6667, 0.6667, 0.4205], ["Ga", 0.8333, 1.0, 0.4205], ["Ga", 0.6667, 0.1667, 0.4205], ["Ga", 0.8333, 0.5, 0.4205], ["Ga", 0.0, 0.8333, 0.4205], ["Ga", 1.0, 0.3333, 0.4205], ["N", 0.0, 0.5, 0.4072], ["N", 0.1667, 0.8333, 0.4072], ["N", 0.0, 0.0, 0.4072], ["N", 0.1667, 0.3333, 0.4072], ["N", 0.3333, 0.6667, 0.4072], ["N", 0.3333, 0.1667, 0.4072], ["N", 0.5, 0.5, 0.4072], ["N", 0.6667, 0.8333, 0.4072], ["N", 0.5, 0.0, 0.4072], ["N", 0.6667, 0.3333, 0.4072], ["N", 0.8333, 0.6667, 0.4072], ["N", 0.8333, 0.1667, 0.4072], ["Ga", 0.0, 0.5, 0.3666], ["Ga", 0.1667, 0.8333, 0.3666], ["Ga", 0.0, 0.0, 0.3666], ["Ga", 0.1667, 0.3333, 0.3666], ["Ga", 0.3333, 0.6667, 0.3666], ["Ga", 0.3333, 0.1667, 0.3666], ["Ga", 0.5, 0.5, 0.3666], ["Ga", 0.6667, 0.8333, 0.3666], ["Ga", 0.5, 0.0, 0.3666], ["Ga", 0.6667, 0.3333, 0.3666], ["Ga", 0.8333, 0.6667, 0.3666], ["Ga", 0.8333, 0.1667, 0.3666], ["N", 0.1667, 0.6667, 0.3533], ["N", 0.3333, 1.0, 0.3533], ["N", 0.1667, 0.1667, 0.3533], ["N", 0.3333, 0.5, 0.3533], ["N", 0.5, 0.8333, 0.3533], ["N", 0.5, 0.3333, 0.3533], ["N", 0.6667, 0.6667, 0.3533], ["N", 0.8333, 1.0, 0.3533], ["N", 0.6667, 0.1667, 0.3533], ["N", 0.8333, 0.5, 0.3533], ["N", 0.0, 0.8333, 0.3533], ["N", 1.0, 0.3333, 0.3533], ["H", 0.3333, 1.0, 0.3321], ["H", 0.1667, 0.1667, 0.3321], ["H", 0.3333, 0.5, 0.3321], ["H", 0.5, 0.8333, 0.3321], ["H", 0.6667, 0.6667, 0.3321], ["H", 0.6667, 0.1667, 0.3321], ["H", 0.8333, 0.5, 0.3321], ["H", 0.0, 0.8333, 0.3321], ["H", 1.0, 0.3333, 0.3321], ["Ga", 0.9992, 0.5014, 0.9997], ["Ga", 0.169, 0.8316, 0.0004], ["Ga", 0.0025, 0.9977, 0.9992], ["Ga", 0.1684, 0.3332, 0.0019], ["Ga", 0.3325, 0.6657, 0.0003], ["Ga", 0.3307, 0.1602, 0.0011], ["Ga", 0.4995, 0.5019, 0.002], ["Ga", 0.6677, 0.8291, 0.9989], ["Ga", 0.507, 0.0052, 0.9979], ["Ga", 0.6695, 0.3368, 0.0023], ["Ga", 0.8308, 0.6646, 0.0003], ["Ga", 0.8367, 0.1631, 0.9985], ["N", 0.1655, 0.6647, 0.0139], ["N", 0.3389, 0.9962, 0.0136], ["N", 0.1664, 0.1651, 0.0139], ["N", 0.3313, 0.5, 0.0142], ["N", 0.5024, 0.8347, 0.0116], ["N", 0.497, 0.3316, 0.0131], ["N", 0.6681, 0.6679, 0.0145], ["N", 0.8347, 0.9973, 0.0126], ["N", 0.6728, 0.1684, 0.0127], ["N", 0.8369, 0.5035, 0.0145], ["N", 0.001, 0.832, 0.0126], ["N", 0.9984, 0.3324, 0.0122], ["Ga", 0.1662, 0.6664, 0.0539], ["Ga", 0.3346, 0.9989, 0.0539], ["Ga", 0.1663, 0.166, 0.0541], ["Ga", 0.3329, 0.5004, 0.0544], ["Ga", 0.5006, 0.834, 0.0529], ["Ga", 0.4992, 0.333, 0.054], ["Ga", 0.6676, 0.6678, 0.0543], ["Ga", 0.8335, 0.9995, 0.0533], ["Ga", 0.6676, 0.1662, 0.0535], ["Ga", 0.8346, 0.5014, 0.0543], ["Ga", 0.9999, 0.8332, 0.0535], ["Ga", 0.9988, 0.3331, 0.0535], ["N", 0.0, 0.5, 0.0672], ["N", 0.1667, 0.8333, 0.0672], ["N", 0.0, 0.0, 0.0672], ["N", 0.1667, 0.3333, 0.0672], ["N", 0.3333, 0.6667, 0.0672], ["N", 0.3333, 0.1667, 0.0672], ["N", 0.5, 0.5, 0.0672], ["N", 0.6667, 0.8333, 0.0672], ["N", 0.5, 0.0, 0.0672], ["N", 0.6667, 0.3333, 0.0672], ["N", 0.8333, 0.6667, 0.0672], ["N", 0.8333, 0.1667, 0.0672], ["Ga", 0.0, 0.5, 0.1078], ["Ga", 0.1667, 0.8333, 0.1078], ["Ga", 0.0, 0.0, 0.1078], ["Ga", 0.1667, 0.3333, 0.1078], ["Ga", 0.3333, 0.6667, 0.1078], ["Ga", 0.3333, 0.1667, 0.1078], ["Ga", 0.5, 0.5, 0.1078], ["Ga", 0.6667, 0.8333, 0.1078], ["Ga", 0.5, 0.0, 0.1078], ["Ga", 0.6667, 0.3333, 0.1078], ["Ga", 0.8333, 0.6667, 0.1078], ["Ga", 0.8333, 0.1667, 0.1078], ["N", 0.1667, 0.6667, 0.1211], ["N", 0.3333, 1.0, 0.1211], ["N", 0.1667, 0.1667, 0.1211], ["N", 0.3333, 0.5, 0.1211], ["N", 0.5, 0.8333, 0.1211], ["N", 0.5, 0.3333, 0.1211], ["N", 0.6667, 0.6667, 0.1211], ["N", 0.8333, 1.0, 0.1211], ["N", 0.6667, 0.1667, 0.1211], ["N", 0.8333, 0.5, 0.1211], ["N", 0.0, 0.8333, 0.1211], ["N", 1.0, 0.3333, 0.1211], ["Ga", 0.1667, 0.6667, 0.1617], ["Ga", 0.3333, 1.0, 0.1617], ["Ga", 0.1667, 0.1667, 0.1617], ["Ga", 0.3333, 0.5, 0.1617], ["Ga", 0.5, 0.8333, 0.1617], ["Ga", 0.5, 0.3333, 0.1617], ["Ga", 0.6667, 0.6667, 0.1617], ["Ga", 0.8333, 1.0, 0.1617], ["Ga", 0.6667, 0.1667, 0.1617], ["Ga", 0.8333, 0.5, 0.1617], ["Ga", 0.0, 0.8333, 0.1617], ["Ga", 1.0, 0.3333, 0.1617], ["N", 0.0, 0.5, 0.1749], ["N", 0.1667, 0.8333, 0.1749], ["N", 0.0, 0.0, 0.1749], ["N", 0.1667, 0.3333, 0.1749], ["N", 0.3333, 0.6667, 0.1749], ["N", 0.3333, 0.1667, 0.1749], ["N", 0.5, 0.5, 0.1749], ["N", 0.6667, 0.8333, 0.1749], ["N", 0.5, 0.0, 0.1749], ["N", 0.6667, 0.3333, 0.1749], ["N", 0.8333, 0.6667, 0.1749], ["N", 0.8333, 0.1667, 0.1749], ["Ga", 0.0, 0.5, 0.2155], ["Ga", 0.1667, 0.8333, 0.2155], ["Ga", 0.0, 0.0, 0.2155], ["Ga", 0.1667, 0.3333, 0.2155], ["Ga", 0.3333, 0.6667, 0.2155], ["Ga", 0.3333, 0.1667, 0.2155], ["Ga", 0.5, 0.5, 0.2155], ["Ga", 0.6667, 0.8333, 0.2155], ["Ga", 0.5, 0.0, 0.2155], ["Ga", 0.6667, 0.3333, 0.2155], ["Ga", 0.8333, 0.6667, 0.2155], ["Ga", 0.8333, 0.1667, 0.2155], ["N", 0.1667, 0.6667, 0.2288], ["N", 0.3333, 1.0, 0.2288], ["N", 0.1667, 0.1667, 0.2288], ["N", 0.3333, 0.5, 0.2288], ["N", 0.5, 0.8333, 0.2288], ["N", 0.5, 0.3333, 0.2288], ["N", 0.6667, 0.6667, 0.2288], ["N", 0.8333, 1.0, 0.2288], ["N", 0.6667, 0.1667, 0.2288], ["N", 0.8333, 0.5, 0.2288], ["N", 0.0, 0.8333, 0.2288], ["N", 1.0, 0.3333, 0.2288], ["H", 0.3333, 1.0, 0.25], ["H", 0.1667, 0.1667, 0.25], ["H", 0.3333, 0.5, 0.25], ["H", 0.5, 0.8333, 0.25], ["H", 0.6667, 0.6667, 0.25], ["H", 0.6667, 0.1667, 0.25], ["H", 0.8333, 0.5, 0.25], ["H", 0.0, 0.8333, 0.25], ["H", 1.0, 0.3333, 0.25], ["O", 0.8895, 0.5514, 0.862], ["O", 0.1952, 0.1474, 0.9206], ["O", 0.9238, 0.7061, 0.6731], ["Nb", 0.8913, 0.3922, 0.8497], ["Al", 0.0993, 0.0257, 0.737], ["Nb", 0.6376, 0.6349, 0.9393], ["O", 0.6165, 0.5901, 0.7791], ["O", 0.9596, 0.411, 0.7581], ["Nb", 0.5722, 0.6741, 0.7475], ["O", 0.8536, 0.2221, 0.6199], ["O", 0.4735, 0.79, 0.8109], ["O", 0.4437, 0.981, 0.8686], ["Al", 0.3053, 0.0297, 0.645], ["Al", 0.2861, 0.8325, 0.8768], ["O", 0.4577, 0.5261, 0.718], ["O", 0.8521, 0.793, 0.8731], ["O", 0.6558, 0.8628, 0.7701], ["Nb", 0.5773, 0.1196, 0.6786], ["O", 0.191, 0.7022, 0.7458], ["O", 0.1525, 0.3186, 0.9632], ["O", 0.6677, 0.893, 0.8626], ["O", 0.4146, 0.1167, 0.9176], ["O", 0.8475, 0.8854, 0.6699], ["O", 0.6606, 0.0023, 0.666], ["Nb", 0.8119, 0.4786, 0.9369], ["O", 0.157, 0.9951, 0.6651], ["O", 0.6887, 0.3706, 0.9657], ["Al", 0.6826, 0.9853, 0.9444], ["Al", 0.8088, 0.3031, 0.7775], ["Al", 0.6605, 0.65, 0.6354], ["O", 0.529, 0.4775, 0.6216], ["O", 0.9803, 0.9828, 0.6201], ["O", 0.5865, 0.5922, 0.858], ["O", 0.7551, 0.5838, 0.9138], ["O", 0.0217, 0.0073, 0.9606], ["O", 0.7556, 0.2288, 0.8666], ["Nb", 0.2137, 0.9735, 0.936], ["Nb", 0.2602, 0.8582, 0.7698], ["Al", 0.4636, 0.5672, 0.6828], ["O", 0.0578, 0.4048, 0.86], ["O", 0.1786, 0.339, 0.6199], ["O", 0.5019, 0.5608, 0.9665], ["Nb", 0.4328, 0.4312, 0.8483], ["O", 0.7466, 0.2977, 0.672], ["Al", 0.6791, 0.7534, 0.8753], ["O", 0.1837, 0.9668, 0.7611], ["O", 0.6147, 0.7263, 0.9095], ["O", 0.8625, 0.3579, 0.8127], ["O", 0.9919, 0.5154, 0.9608], ["O", 0.9618, 0.522, 0.6174], ["O", 0.1666, 0.8785, 0.6222], ["O", 0.303, 0.1018, 0.9653], ["O", 0.1941, 0.5308, 0.9124], ["Nb", 0.9986, 0.8684, 0.6466], ["O", 0.5512, 0.0971, 0.7136], ["O", 0.5628, 0.0377, 0.9598], ["O", 0.3612, 0.167, 0.6181], ["Nb", 0.1698, 0.6459, 0.936], ["O", 0.672, 0.3393, 0.7737], ["O", 0.2906, 0.3666, 0.8817], ["O", 0.4015, 0.6433, 0.7575], ["O", 0.5568, 0.9881, 0.6153], ["O", 0.7204, 0.3098, 0.9182], ["Nb", 0.6257, 0.033, 0.8597], ["O", 0.4974, 0.4298, 0.9245], ["Nb", 0.8005, 0.0143, 0.7451], ["Nb", 0.384, 0.2758, 0.905], ["Nb", 0.8203, 0.7391, 0.7008], ["Al", 0.512, 0.3119, 0.6335], ["O", 0.632, 0.0509, 0.8221], ["O", 0.1636, 0.8206, 0.9618], ["O", 0.9934, 0.1591, 0.6652], ["O", 0.0466, 0.8698, 0.9163], ["O", 0.3321, 0.5029, 0.8328], ["O", 0.217, 0.7716, 0.8047], ["Nb", 0.0417, 0.171, 0.9415], ["Nb", 0.3015, 0.6616, 0.821], ["O", 0.3055, 0.4039, 0.6768], ["O", 0.7957, 0.6462, 0.9623], ["O", 0.3376, 0.7097, 0.619], ["O", 0.0243, 0.2408, 0.9078], ["O", 0.6729, 0.3354, 0.6201], ["Al", 0.826, 0.0306, 0.6767], ["O", 0.9752, 0.8724, 0.7195], ["O", 0.2682, 0.8254, 0.9145], ["O", 0.4696, 0.3523, 0.8165], ["O", 0.6762, 0.8352, 0.9596], ["O", 0.1882, 0.404, 0.7346], ["O", 0.4626, 0.2903, 0.871], ["O", 0.2937, 0.6615, 0.9632], ["O", 0.4494, 0.708, 0.6708], ["Nb", 0.1532, 0.5165, 0.7564], ["O", 0.8359, 0.0948, 0.7109], ["O", 0.4503, 0.9606, 0.7723], ["O", 0.6172, 0.7751, 0.6218], ["O", 0.2812, 0.695, 0.8583], ["O", 0.2084, 0.1734, 0.7192], ["Al", 0.5891, 0.9548, 0.79], ["O", 0.1815, 0.5144, 0.7944], ["Nb", 0.4776, 0.8363, 0.6421], ["Nb", 0.5457, 0.3985, 0.7801], ["Al", 0.5821, 0.1352, 0.9263], ["O", 0.6465, 0.0308, 0.9117], ["O", 0.6325, 0.6124, 0.671], ["Al", 0.3089, 0.3488, 0.7252], ["O", 0.3994, 0.9476, 0.6594], ["O", 0.8257, 0.6952, 0.6211], ["O", 0.1276, 0.822, 0.8672], ["O", 0.6966, 0.8287, 0.7218], ["O", 0.9907, 0.6029, 0.9147], ["O", 0.8512, 0.1268, 0.9586], ["O", 0.7474, 0.1212, 0.7709], ["Al", 0.1455, 0.3905, 0.8889], ["Nb", 0.962, 0.7255, 0.8859], ["O", 0.4054, 0.3368, 0.7556], ["Nb", 0.8627, 0.3661, 0.6397], ["Nb", 0.1352, 0.3313, 0.6568], ["O", 0.4651, 0.2028, 0.6633], ["O", 0.7179, 0.6142, 0.7281], ["O", 0.0385, 0.4267, 0.6609], ["O", 0.9686, 0.0445, 0.7568]]}, "definitions": "The barrier for holes is the channel's valence edge less the insulator's, and that for electrons is the insulator's conduction edge less the channel's. By our own rule, the glass's valence edge passes over one filled level for every 20 anions, which in oxides usually puts it 0.2 to 0.7 eV under the highest, and with nitrogen can put it further. Its conduction edge passes over up to as many empty levels that are spread over fewer than ten atoms.", "run_times": ["r²SCAN and HSE06 on the channel's crystal (4 atoms): 11 s on 16 vCPUs (Intel Xeon).", "melt, quench and vibrations of the glass with PET-MAD, 6 runs (105 atoms): 887 to 981 s each on 4 vCPUs (Intel Xeon).", "r²SCAN relaxation of the glass in the DFT code, 6 runs (105 atoms): 125 to 718 s each on 16 vCPUs (AMD EPYC, Intel Xeon).", "levels of the glass in the DFT code, once with HSE06 and twice with dielectric-dependent PBE0, 6 runs (105 atoms): 216 to 379 s each on 16 vCPUs (AMD EPYC).", "melt and quench of the insulator on the channel with PET-MAD, 10 runs (289 atoms): 670 to 1,972 s each on 16 vCPUs (AMD EPYC, Intel Xeon).", "r²SCAN relaxation of the stack in the DFT code, 10 runs (379 atoms): 391 to 1,226 s each on 16 vCPUs (AMD EPYC, Intel Xeon)."]}